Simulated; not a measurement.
{"formula": "La8Zn", "space_group": "I4/mmm", "property": "Bader charges", "method": {"name": "r²SCAN, with Bader's analysis of the density", "program": "our DFT code", "known_error": "In our tests on over 100 crystals, our DFT code's and VASP's mean charges of an element differed by 0.01 e in the median, and by about 0.3 e at most, in perchlorates, where our DFT code's match a calculation with all the electrons."}, "notes": ["Sites are numbered by element in the order of the structure's list, and are given only where an element's atoms differ by 0.05 e or more.", "A Bader charge is not an oxidation state: in a salt it's usually smaller, and in an alloy it also counts how the atoms share the space.", "Our own script averages the atoms' charges, and gives any maximum of the density on a bond between two like atoms of a non-metal or metalloid to those atoms.", "Electrons between the atoms, as in an electride, count as an atom's unless the density has a maximum there."], "values": {"mean_charges_e": {"La": 0.15, "Zn": -1.23}, "charges_of_unlike_sites_e": {"La1": 0.06, "La2": 0.24}, "mean_basin_volumes_Å3": {"La": 34.0, "Zn": 32.1}}, "structure": {"cell": {"a": 10.954, "c": 5.067}, "sites": [["La", "8h", 0.3312, 0.3312, 0], ["La", "8i", 0.3088, 0, 0], ["Zn", "2a", 0, 0, 0]], "relaxed_in": "r²SCAN", "starting_structure": "a calculated one from the Alexandria database"}, "ground_state": {"method": "r²SCAN", "program": "our DFT code", "energy_above_hull_meV_per_atom": 82, "magnetic_order": "none"}, "run_times": {"this_property": ["Our DFT code, r²SCAN single point with Bader charges (9 atoms, 320 k-points): 39 s on 4 vCPUs (Intel Xeon)."]}}